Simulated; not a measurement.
{"material": "amorphous SiO₂/largely crystalline HfO₂ with an oxide layer of 75% Ce and 25% Dy", "family": "dipole layers between amorphous silica and largely crystalline hafnia", "design": {"dopant": "Ce", "codopant": "Dy", "share": 25}, "added_cations_1e14_per_cm2": {"Ce": 5.44, "Dy": 1.81}, "method": "Learned potentials made this structure. NEP89 quenched the two films, and PET-MAD relaxed them, and then, with every mass set to 25 u, melted the middle of the stack at 5000 K, held it at 3200 K for 4.5 ps, cooled it to 1400 K in 9 ps and then to 100 K, and relaxed it. r²SCAN in our DFT code at 500 eV (PAW, Γ point, dipole correction) then relaxed it for up to 12 steps, towards 0.12 eV/Å. Atoms tagged 0 stayed where the potentials put them, and those tagged 2 moved as one body. The undoped stacks' and crystalline oxides' values were calculated beforehand in our DFT code, with the same PAW files. A threshold shift is the vacuum step of a blank, which is the same stack with a layer of HfO₂, less this stack's. The learned potential is poor for open 4f shells, so it melted Y in place of Dy, and only the DFT relaxation tells the two apart. There Dy is trivalent, with its 4f electrons held in the core, so their levels are left out of the gap.", "check_against_measurements": "This method missed its check: for six elements, differences between mean shifts were 0.32 V off, where 0.25 was allowed and predicting no change gives 0.44. That supports a large change's direction, and not its size. The other quantities are unchecked. No measured shift was compared for Ce. Measured with Dy alone, in other stacks: about −0.25 V from a 1 nm cap, of which an unknown share reached the interface (Van Elshocht et al., Journal of Vacuum Science and Technology B 27, 209, 2009).", "limits": "There is no silicon channel, gate metal or fixed charge, and the layer was put at the interface by hand. The potentials have no explicit long-range electrostatics. PET-MAD's energies favour large dipoles more than r²SCAN's do, so it probably exaggerates differences between layers. The slab's free faces can set its gap. The melt's height is fixed by an assumed volume for each oxide, which the added thickness mostly repeats.", "note": "This is one small glass. Its step scatters from glass to glass by 0.6 to 1.2 V, depending on the layer, so only the mean of many is a prediction. A state's shares are as our DFT code divides it among the atoms, and another division would give other shares.", "caution": "Some of these results are doubtful; see the notes after them.", "zero_of_the_shifts": "The blank only adds HfO₂ to HfO₂, which should shift nothing, yet its vacuum step lies 0.26 ± 0.05 V from that of the stack with no layer, for an unknown cause. So the zero of these shifts is unsure by about that much, and those from the blank were mostly more negative than the measured ones.", "threshold_shift_of_all_cells_V": {"mean": -0.391, "standard_error": 0.057, "cells": 126, "mean_from_the_stack_with_no_layer": -0.13}, "r2SCAN": {"vacuum_step_hafnia_less_silica_eV": -1.244, "slab_gap_eV": 1.316, "highest_filled_state_shares": {"Si": 0.03, "O": 0.93, "Hf": 0.0, "Ce": 0.04, "Dy": 0.0}, "lowest_empty_state_shares": {"Si": 0.0, "O": 0.04, "Hf": 0.0, "Ce": 0.96, "Dy": 0.0}, "threshold_shift_V": -0.539, "largest_force_left_eV_per_angstrom": 0.074, "dopants": {"Ce": {"effective_coordination_number": 4.91, "oxygen_bond_angstrom": 2.228, "share_of_its_oxygens_on_Si": 0.7, "share_of_its_oxygens_on_Hf": 0.33}, "Dy": {"effective_coordination_number": 5.38, "oxygen_bond_angstrom": 2.321, "share_of_its_oxygens_on_Si": 0.2, "share_of_its_oxygens_on_Hf": 0.7}}, "Si_O_Si_bridges": 37, "oxygens_on_one_Si": 22, "O_O_bonds": 0}, "structure_from_the_learned_potentials": {"cell_angstrom": [10.5, 10.5, 30.0], "elements": "Si Si Si O O Si O Si O O O O O Si O Si O Si O O O Si O O Si O O O O O Si Si Si O Si Si O Si O O O O Si O Si O O O O O Si Si O O O Si Si O O O Si O O Si O O O O O O O O O O Hf O Hf Hf Hf O O Hf O O O O O O Hf Hf O Hf Hf O O Hf Hf O O Hf Hf Hf O O O Hf O Hf O Hf Hf O O O O O Hf O O Hf O O O O O O O O O O Hf O O O O O Hf O O Hf O O O Hf O Ce O Ce Ce O O Ce Dy Ce O Dy O O O O O O O O O Ce O", "tags": "01111111100001010101110111110010001100111110011111000000000100001001011121112222112112211221212212122121211122121112112211112121121122212122222111111111111111111111111", "positions_angstrom": [[6.223, 4.49, 6.777], [6.656, 3.931, 9.887], [9.137, 4.057, 11.44], [7.022, 5.357, 13.079], [0.672, 6.468, 14.644], [2.034, 6.096, 9.968], [0.817, 5.227, 9.364], [7.475, 6.889, 12.782], [9.945, 4.988, 12.477], [4.187, 0.811, 6.126], [7.568, 8.087, 6.228], [6.368, 3.982, 8.304], [7.666, 4.291, 6.029], [3.81, 4.647, 14.219], [9.73, 7.758, 7.709], [4.366, 5.369, 11.242], [4.166, 2.169, 8.32], [7.356, 1.764, 11.596], [9.373, 4.705, 7.963], [8.425, 2.833, 12.28], [4.174, 0.54, 10.602], [5.389, 6.027, 16.321], [4.89, 8.663, 6.581], [3.139, 4.95, 10.312], [7.7, 0.741, 15.484], [5.497, 4.275, 10.954], [7.623, 7.118, 11.145], [6.237, 9.21, 10.638], [3.679, 10.112, 8.42], [10.27, 10.38, 7.437], [7.222, 10.186, 9.702], [9.988, 9.17, 8.45], [6.169, 7.696, 7.037], [6.127, 0.39, 8.602], [6.344, 7.618, 10.277], [3.498, 9.794, 16.182], [9.416, 6.224, 5.679], [9.2, 7.764, 6.174], [10.045, 3.239, 10.379], [2.765, 7.242, 9.089], [6.361, 7.288, 16.026], [3.91, 8.666, 12.148], [9.856, 5.763, 13.964], [8.571, 9.499, 9.127], [10.389, 3.931, 8.976], [6.345, 7.937, 13.213], [7.94, 0.402, 11.008], [8.007, 4.682, 10.43], [1.741, 6.967, 11.339], [8.059, 10.48, 16.862], [9.216, 4.729, 6.333], [3.746, 9.859, 6.8], [6.428, 7.874, 8.66], [5.076, 3.48, 6.171], [2.205, 9.547, 6.259], [0.645, 10.102, 6.103], [0.906, 2.618, 6.434], [0.977, 9.071, 9.071], [0.717, 1.18, 5.631], [0.642, 1.772, 16.788], [3.995, 2.358, 6.7], [5.842, 6.102, 6.738], [2.51, 2.918, 6.308], [4.596, 0.791, 9.083], [5.053, 6.756, 10.7], [0.59, 2.769, 8.054], [10.373, 3.712, 5.757], [3.748, 5.478, 12.774], [10.183, 8.895, 5.408], [7.875, 0.916, 20.984], [2.176, 8.807, 16.567], [5.964, 1.38, 18.767], [9.705, 4.664, 22.77], [7.324, 10.126, 14.399], [4.097, 4.593, 19.04], [4.239, 3.46, 17.247], [0.956, 0.529, 23.063], [6.205, 8.438, 24.16], [2.701, 3.191, 24.162], [6.205, 9.911, 22.77], [0.955, 3.199, 20.848], [8.148, 4.728, 19.165], [6.204, 1.939, 22.577], [9.859, 3.236, 18.835], [4.285, 8.424, 20.179], [4.453, 1.894, 24.535], [0.955, 1.899, 24.535], [4.807, 6.1, 17.829], [6.252, 2.33, 20.571], [9.704, 3.193, 24.162], [2.706, 9.914, 22.776], [0.895, 4.497, 19.366], [6.202, 3.19, 24.162], [2.42, 3.212, 18.774], [0.955, 7.147, 24.535], [9.708, 8.442, 24.164], [4.825, 10.133, 19.204], [2.705, 1.942, 22.576], [0.905, 4.456, 16.999], [4.454, 0.528, 23.061], [4.452, 5.776, 23.055], [6.101, 2.829, 17.316], [6.208, 7.188, 22.573], [4.475, 5.951, 20.729], [7.95, 1.895, 24.533], [9.777, 3.226, 16.568], [2.414, 5.929, 18.86], [2.637, 1.891, 20.47], [7.956, 7.145, 24.529], [0.954, 5.781, 23.059], [6.15, 7.198, 20.255], [0.951, 4.342, 24.588], [3.926, 9.391, 14.669], [7.989, 3.553, 17.421], [9.893, 8.218, 17.584], [4.453, 4.336, 24.583], [9.67, 1.859, 20.477], [6.642, 8.964, 19.404], [9.711, 1.944, 22.578], [2.705, 8.44, 24.162], [8.866, 7.026, 13.626], [4.286, 3.212, 20.574], [6.138, 4.037, 19.125], [4.569, 0.739, 20.958], [7.953, 4.337, 24.584], [7.275, 6.585, 18.628], [9.707, 9.914, 22.775], [8.059, 3.381, 20.652], [7.895, 6.166, 20.919], [6.204, 4.661, 22.77], [2.663, 7.26, 20.436], [4.697, 9.56, 17.27], [4.456, 7.143, 24.528], [2.703, 7.191, 22.575], [9.715, 7.193, 22.576], [2.875, 0.427, 19.009], [7.953, 5.776, 23.057], [0.957, 6.021, 20.951], [2.702, 4.664, 22.773], [7.954, 0.526, 23.062], [4.457, 9.584, 24.587], [7.953, 9.586, 24.587], [0.957, 9.59, 24.592], [2.429, 2.752, 16.553], [6.349, 1.698, 15.709], [2.328, 7.909, 13.438], [1.435, 9.302, 12.504], [7.582, 8.449, 17.291], [0.842, 10.195, 18.133], [9.896, 5.831, 18.841], [8.775, 1.948, 15.19], [2.614, 9.026, 10.351], [0.94, 6.782, 16.905], [5.545, 9.853, 13.093], [0.947, 0.715, 20.966], [9.826, 7.463, 20.298], [2.566, 3.8, 14.831], [4.963, 3.567, 13.986], [9.738, 0.389, 19.043], [9.293, 4.636, 15.02], [4.11, 5.917, 15.25], [6.302, 1.582, 12.772], [1.242, 8.44, 19.732], [3.067, 0.872, 16.24], [6.868, 2.374, 10.186], [7.017, 3.57, 14.193], [6.243, 4.651, 16.063]]}, "structure_after_r2SCAN": {"cell_angstrom": [10.5, 10.5, 30.0], "elements": "Si Si Si O O Si O Si O O O O O Si O Si O Si O O O Si O O Si O O O O O Si Si Si O Si Si O Si O O O O Si O Si O O O O O Si Si O O O Si Si O O O Si O O Si O O O O O O O O O O Hf O Hf Hf Hf O O Hf O O O O O O Hf Hf O Hf Hf O O Hf Hf O O Hf Hf Hf O O O Hf O Hf O Hf Hf O O O O O Hf O O Hf O O O O O O O O O O Hf O O O O O Hf O O Hf O O O Hf O Ce O Ce Ce O O Ce Dy Ce O Dy O O O O O O O O O Ce O", "tags": "01111111100001010101110111110010001100111110011111000000000100001001011121112222112112211221212212122121211122121112112211112121121122212122222111111111111111111111111", "positions_angstrom": [[6.223, 4.49, 6.777], [6.589, 3.922, 9.891], [9.06, 4.071, 11.41], [6.894, 5.398, 13.006], [0.526, 6.431, 14.607], [1.985, 6.104, 10.017], [0.798, 5.221, 9.383], [7.38, 6.925, 12.735], [9.85, 5.02, 12.442], [4.187, 0.811, 6.126], [7.568, 8.087, 6.228], [6.368, 3.982, 8.304], [7.666, 4.291, 6.029], [3.582, 4.686, 14.205], [9.73, 7.758, 7.709], [4.339, 5.375, 11.267], [4.166, 2.169, 8.32], [7.32, 1.765, 11.6], [9.373, 4.705, 7.963], [8.351, 2.87, 12.274], [4.221, 0.564, 10.62], [5.097, 6.09, 16.324], [4.89, 8.663, 6.581], [3.084, 4.958, 10.379], [7.402, 0.774, 15.39], [5.416, 4.218, 10.966], [7.642, 7.163, 11.121], [6.209, 9.212, 10.618], [3.679, 10.112, 8.42], [10.27, 10.38, 7.437], [7.217, 10.186, 9.699], [9.988, 9.17, 8.45], [6.169, 7.696, 7.037], [6.127, 0.39, 8.602], [6.337, 7.62, 10.264], [3.188, 9.852, 15.977], [9.416, 6.224, 5.679], [9.2, 7.764, 6.174], [9.981, 3.248, 10.367], [2.756, 7.236, 9.167], [5.925, 7.398, 15.898], [3.84, 8.57, 12.073], [9.708, 5.757, 13.923], [8.571, 9.499, 9.127], [10.389, 3.931, 8.976], [6.24, 7.966, 13.119], [7.915, 0.403, 11.019], [7.923, 4.702, 10.424], [1.605, 6.94, 11.38], [7.78, 10.631, 16.821], [9.216, 4.729, 6.333], [3.746, 9.859, 6.8], [6.428, 7.874, 8.66], [5.076, 3.48, 6.171], [2.205, 9.547, 6.259], [0.645, 10.102, 6.103], [0.906, 2.618, 6.434], [0.977, 9.071, 9.071], [0.717, 1.18, 5.631], [0.345, 1.717, 16.613], [3.995, 2.358, 6.7], [5.842, 6.102, 6.738], [2.51, 2.918, 6.308], [4.596, 0.791, 9.083], [5.089, 6.707, 10.688], [0.59, 2.769, 8.054], [10.373, 3.712, 5.757], [3.703, 5.565, 12.794], [10.183, 8.895, 5.408], [7.464, 0.853, 20.738], [1.872, 8.857, 16.334], [5.546, 1.388, 18.568], [9.282, 4.593, 22.538], [7.055, 10.025, 14.457], [3.736, 4.513, 18.943], [3.883, 3.561, 17.06], [0.533, 0.458, 22.831], [5.782, 8.366, 23.928], [2.278, 3.12, 23.93], [5.782, 9.84, 22.539], [0.56, 3.119, 20.643], [7.818, 4.683, 18.911], [5.782, 1.868, 22.345], [9.515, 3.188, 18.618], [3.87, 8.339, 19.855], [4.03, 1.823, 24.303], [0.532, 1.828, 24.303], [4.649, 6.215, 17.923], [5.915, 2.3, 20.372], [9.282, 3.122, 23.93], [2.283, 9.843, 22.545], [0.554, 4.42, 19.178], [5.779, 3.118, 23.93], [2.085, 3.127, 18.607], [0.532, 7.076, 24.304], [9.285, 8.371, 23.932], [4.458, 10.087, 18.988], [2.282, 1.87, 22.345], [0.619, 4.379, 16.836], [4.032, 0.456, 22.83], [4.03, 5.705, 22.824], [5.722, 2.83, 17.135], [5.785, 7.116, 22.341], [4.023, 5.884, 20.544], [7.528, 1.823, 24.302], [9.48, 3.157, 16.424], [2.087, 5.854, 18.634], [2.254, 1.782, 20.256], [7.533, 7.073, 24.297], [0.531, 5.71, 22.828], [5.712, 7.062, 19.736], [0.528, 4.27, 24.357], [3.664, 9.422, 14.488], [7.643, 3.434, 17.204], [9.569, 8.238, 17.234], [4.03, 4.264, 24.351], [9.285, 1.792, 20.258], [6.234, 8.887, 19.087], [9.288, 1.872, 22.347], [2.283, 8.369, 23.93], [8.738, 7.047, 13.631], [3.924, 3.145, 20.402], [5.794, 4.044, 18.944], [4.134, 0.661, 20.73], [7.53, 4.266, 24.353], [7.167, 6.632, 18.296], [9.284, 9.843, 22.544], [7.722, 3.324, 20.402], [7.45, 6.07, 20.615], [5.781, 4.59, 22.538], [2.27, 7.204, 20.22], [4.38, 9.612, 17.048], [4.033, 7.071, 24.297], [2.281, 7.12, 22.343], [9.293, 7.122, 22.344], [2.482, 0.352, 18.76], [7.531, 5.705, 22.826], [0.544, 5.958, 20.713], [2.279, 4.592, 22.542], [7.532, 0.455, 22.83], [4.034, 9.513, 24.355], [7.53, 9.515, 24.356], [0.534, 9.518, 24.36], [2.11, 2.779, 16.37], [6.042, 1.708, 15.546], [2.148, 7.893, 13.375], [1.393, 9.358, 12.388], [7.337, 8.53, 16.991], [0.462, 10.132, 17.876], [9.597, 5.781, 18.566], [8.478, 1.946, 14.999], [2.58, 9.084, 10.357], [0.667, 6.743, 16.853], [5.345, 9.853, 12.969], [0.567, 0.628, 20.734], [9.377, 7.375, 20.065], [2.283, 3.833, 14.651], [4.751, 3.611, 14.018], [9.382, 0.307, 18.861], [9.058, 4.64, 14.933], [3.756, 5.908, 15.338], [6.262, 1.595, 12.773], [0.826, 8.275, 19.354], [2.805, 0.938, 15.987], [6.83, 2.369, 10.186], [6.819, 3.615, 14.116], [5.976, 4.752, 16.05]]}, "notes_on_the_results": {"known_limit": "Where our DFT code holds a lanthanide's 4f shell in the core, it uses pslibrary's PAW files with an added f projector. That projector was set by agreement with VASP, so a repeat in VASP isn't wholly independent. "}, "run_times": ["melt and quench of 2 cells with the learned potential PET-MAD, 64 runs (167 atoms): 2,269 to 6,037 s each on 4 vCPUs (AMD EPYC, Intel Xeon).", "r²SCAN relaxation in our DFT code, 127 runs (167 atoms): 453 to 4,989 s each on 16 vCPUs (AMD EPYC, Intel Xeon).", "HSE06 single point in our DFT code, 4 runs (167 atoms): 740 to 1,771 s each on 16 vCPUs (Intel Xeon).", "r²SCAN relaxation in our DFT code, with no result as it passed its time limit: 21,604 s on 16 vCPUs (Intel Xeon)."]}